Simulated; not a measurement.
{"formula": "CaCo(SeO4)2", "space_group": "R-3", "property": "orbital make-up of the electronic states", "method": {"name": "r²SCAN+U (U = 2.3 eV on Co), with Löwdin's projections of the states", "program": "our DFT code", "known_error": "In our tests on eleven compounds of Cr to Ni, VASP's U, which acts on other orbitals than our DFT code's, gave the d states 1 to 9 points more of the valence edge, in one made the lowest empty state another band's, and moved the d states' centre up by up to 0.4 eV and the anion's p down by up to 0.6 in the five where those were compared, while another choice of orbitals often changes a share by 10 to 60% of itself."}, "notes": ["Our DFT code projects the states on free atoms' orbitals, made orthogonal by Löwdin's method, and our own script averages over energy, so counts and shares are approximate.", "A shell's centre is the mean energy of the middle 80% of its filled states, over all its element's atoms, and its marks are the means around their 10% and 90% points. Its count includes its share of the bonds, so a formally empty shell has one too.", "What a shell has below the lowest energy that is counted, as in the 2s bands of N, O and F, is left out, so its count can be short.", "Energies are from the valence-band top, and states are counted down to −12 eV. A shell may have gaps between its marks, so its centre is a mean and needn't be a level. Weight in a distant band can pull a mark far out, and the centre too.", "The U lowers the filled states of the shell that it acts on and raises the empty ones, so these figures depend on its size.", "The shares of the highest filled and the lowest empty state are means over any states that are degenerate with them. Those within 0.3 eV can differ, since a flatter band nearby can outweigh that state.", "The empty d shell of Ca is projected on for the shares, and not for the counts.", "The d shell of Ca is wide enough to take in part of the neighbours' states, so its weight in the filled states can be too high.", "These states are calculated without spin–orbit coupling, which would split Se 4p.", "The remaining notes are on the crystal's structure and ground state.", "In our tests on oxides, the gap in r²SCAN with a U missed measured ones by 0.5 eV on average, and was about as often too wide as too narrow.", "r²SCAN+U can choose the wrong magnetic order, or give one to a crystal that really has none."], "caution": "Some of these results are doubtful; see the notes after them.", "structure": {"cell": {"a": 4.906, "c": 21.037}, "sites": [["Ca", "3a", 0, 0, 0], ["Co", "3b", 0, 0, 0.5], ["Se", "6c", 0, 0, 0.2476], ["O", "6c", 0, 0, 0.3258], ["O", "18f", 0.009, 0.3277, 0.7742]], "relaxed_in": "r²SCAN+U (U = 2.3 eV on Co)", "starting_structure": "a calculated one from the Alexandria database"}, "values": {"filled_shells": {"Co 3d": {"electrons_per_atom": 7.2, "centre_eV": -2.18, "lower_mark_eV": -4.9, "upper_mark_eV": -0.2}, "Se 4p": {"electrons_per_atom": 1.4, "centre_eV": -6.14, "lower_mark_eV": -6.9, "upper_mark_eV": -3.9}, "O 2p": {"electrons_per_atom": 4.9, "centre_eV": -3.07, "lower_mark_eV": -6.7, "upper_mark_eV": -1.1}}, "shares_within_0.3_eV_of_the_valence_band_top_percent": {"Co 3d": 77, "O 2p": 20, "Se 4p": 1, "the rest": 1}, "shares_within_0.3_eV_of_the_conduction_band_bottom_percent": {"O 2p": 31, "Co 3d": 2, "Se 4p": 1, "Ca 3d": 1, "the rest": 65}, "shares_of_the_highest_filled_state_percent": {"Co 3d": 70, "O 2p": 29, "the rest": 1}, "shares_of_the_lowest_empty_state_percent": {"O 2p": 28, "Se 4p": 1, "Ca 3d": 1, "the rest": 70}, "other_spins_edge_below_the_valence_band_top_eV": 0.29, "other_spins_edge_above_the_conduction_band_bottom_eV": 0.09, "top_and_bottom_have_opposite_spins": true}, "ground_state": {"method": "r²SCAN+U", "program": "our DFT code", "energy_above_hull_meV_per_atom": 94, "magnetic_order": "ferromagnetic", "kind_of_order_is_decided_in_this_method": false}, "notes_on_the_results": {"notes": ["The rest of the states lies in shells that aren't named, such as most elements' outer s, or in no orbital, as between the atoms. At the conduction-band bottom it is so large that the named shells are a poor description. Most metals' empty p shells aren't projected on, so their neighbours' counts and shares take in part of that weight.", "The remaining notes are on the crystal's structure and ground state.", "The magnetic order is undecided, since the lowest states are too close to rank with confidence.", "The electrons with a U may settle in several states, and this is the lowest that a search found in this cell."]}, "run_times": {"this_property": ["Our DFT code, r²SCAN+U single point with density of states, 2 runs (12 atoms, 6×6×6 k-mesh, 13×13×13 k-mesh for the density of states, spin-polarised): 35 to 40 s each on 16 vCPUs (AMD EPYC).", "Of these, the runs added for the analysis of the shells (methods run: r²SCAN+U) used 11 vCPU-minutes.", "Of these, the runs added for the analysis of the band edges (methods run: r²SCAN+U) used 9.3 vCPU-minutes.", "A calculation may also rest on runs that weren't added for it."]}}